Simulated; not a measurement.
{"formula": "Ca3Pd2Au", "space_group": "P4/mmm", "property": "plasma frequency and Fermi velocity", "method": {"name": "r²SCAN", "program": "The DFT code and BoltzTraP2 26.3.1", "known_error": "In our tests on 28 metals, its plasma frequencies missed the measured ones by 13% in the median and were mostly too high, most of all in the magnets Fe and FeSn, at 1.7 and 2.6 times the measured."}, "notes": ["BoltzTraP2 interpolated the bands from 164 irreducible k-points. The sums over the Fermi surface are at 300 K, without spin–orbit coupling. The plasma frequency is Drude's, unscreened. All electrons are taken to have one mean free path λ, which isn't calculated. Correlations that make electrons heavier are left out."], "values": {"plasma_frequency_eV": 5.05, "rms_fermi_velocity_1e5_m_per_s": 7.9, "resistivity_times_mean_free_path_1e-16_ohm_m2": 17.5, "lowest_plasma_frequency_eV": 4.79, "highest_plasma_frequency_eV": 5.17, "resistivity_times_mean_free_path_along_best_axis_1e-16_ohm_m2": 16.0, "resistivity_times_mean_free_path_along_worst_axis_1e-16_ohm_m2": 21.6}, "structure": {"cell": {"a": 3.55, "c": 10.561}, "sites": [["Ca", "1a", 0, 0, 0], ["Ca", "2g", 0, 0, 0.3259], ["Pd", "2h", 0.5, 0.5, 0.1624], ["Au", "1d", 0.5, 0.5, 0.5]], "relaxed_in": "r²SCAN", "starting_structure": "a calculated one from the Alexandria database"}, "ground_state": {"method": "r²SCAN", "program": "dft", "energy_above_hull_meV_per_atom": 25, "magnetic_order": "none"}, "notes_on_the_results": {"notes": ["The plasma frequency is 5.17 eV in the ab plane and 4.79 along c, with a root mean square of 5.05. On their own k-mesh, these sums have 0.35 states per eV and atom at the Fermi level.", "The resistivity times λ is 16.0 × 10⁻¹⁶ Ω m² in the ab plane and 21.6 along c, with a harmonic mean of 17.5."]}, "run_times": {"this_property": ["r²SCAN single point with band energies, 2 runs (6 atoms, 324 k-points): 13 s (bands at 72 k-points) and 16 s (bands at 164 k-points) on 4 vCPUs (Intel Xeon).", "r²SCAN single point with band energies (6 atoms, 324 k-points, bands at 320 k-points): 9 s on 16 vCPUs (AMD EPYC).", "BoltzTraP2, band interpolation and Boltzmann transport, 2 runs (6 atoms, 5 bands): 11 s (164 irreducible k-points) and 14 s (72 irreducible k-points) on 4 vCPUs (Intel Xeon).", "Together these used 6.0 vCPU-minutes."]}}